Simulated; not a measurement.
{"formula": "AgAsSe2", "space_group": "P3m1", "property": "orbital make-up of the electronic states", "method": {"name": "r²SCAN+rVV10, with Löwdin's projections of the states", "program": "our DFT code", "known_error": "In our tests on 61 crystals, our DFT code and VASP agreed within 0.05 eV on a centre and 1 point on a share nine times in ten, but another choice of orbitals often changes a share by 10 to 60% of itself, and typically moves a centre by 0.1 eV, or by 0.3 for an early metal's d and 0.7 for a metal's p."}, "notes": ["Our DFT code projects the states on free atoms' orbitals, made orthogonal by Löwdin's method, and our own script averages over energy, so counts and shares are approximate.", "A shell's centre is the mean energy of the middle 80% of its filled states, over all its element's atoms, and its marks are the means around their 10% and 90% points. Its count includes its share of the bonds, so a formally empty shell has one too.", "Energies are from the valence-band top, and states are counted down to −12 eV, or −17 for As 4s, As 4p and Se 4p. A shell may have gaps between its marks, so its centre is a mean and needn't be a level. Weight in a distant band can pull a mark far out, and the centre too.", "The shares of the highest filled and the lowest empty state are means over any states that are degenerate with them. Those within 0.3 eV can differ, since a flatter band nearby can outweigh that state.", "The rest of the states lies in shells that aren't named, such as most elements' outer s, or in no orbital, as between the atoms. Most metals' empty p shells aren't projected on, so their neighbours' counts and shares take in part of that weight.", "These states are calculated without spin–orbit coupling, which would split Se 4p.", "The remaining notes are on the crystal's structure and ground state.", "r²SCAN+rVV10 puts Cu's and Ag's filled d levels too high, so such a compound's gap is typically 0.6 to 1.1 eV too narrow, and can close."], "caution": "The crystal's structure or ground state is in some doubt; see the notes after the results.", "structure": {"cell": {"a": 4.473, "c": 6.129}, "sites": [["Ag", "1a", 0, 0, 0], ["As", "1b", "1/3", "2/3", 0.4946], ["Se", "1a", 0, 0, 0.5717], ["Se", "1b", "1/3", "2/3", 0.1124]], "relaxed_in": "r²SCAN+rVV10", "starting_structure": "a calculated one from the Alexandria database"}, "values": {"filled_shells": {"Ag 4d": {"electrons_per_atom": 9.8, "centre_eV": -3.78, "lower_mark_eV": -4.9, "upper_mark_eV": -2.1}, "As 4s": {"electrons_per_atom": 1.8, "centre_eV": -11.24, "lower_mark_eV": -15.2, "upper_mark_eV": -3.7}, "As 4p": {"electrons_per_atom": 2.9, "centre_eV": null, "lower_mark_eV": null, "upper_mark_eV": -1.6}, "Se 4p": {"electrons_per_atom": 4.5, "centre_eV": -3.48, "lower_mark_eV": -6.4, "upper_mark_eV": -1.1}}, "shares_within_0.3_eV_of_the_valence_band_top_percent": {"Se 4p": 62, "As 4p": 16, "As 4s": 15, "Ag 4d": 3, "the rest": 4}, "shares_within_0.3_eV_of_the_conduction_band_bottom_percent": {"As 4p": 49, "Se 4p": 34, "As 4s": 2, "Ag 4d": 2, "the rest": 13}, "shares_of_the_highest_filled_state_percent": {"Se 4p": 72, "As 4s": 20, "Ag 4d": 4, "As 4p": 3, "the rest": 1}, "shares_of_the_lowest_empty_state_percent": {"As 4p": 75, "Se 4p": 3, "the rest": 22}}, "ground_state": {"method": "r²SCAN+rVV10", "program": "our DFT code", "energy_above_hull_meV_per_atom": 120, "magnetic_order": "none"}, "notes_on_the_results": {"notes": ["Part of As 4p lies far down, among the s bands, which pull its lower mark down to −11.0 eV, and can pull its centre too, which comes out at −4.71 eV, so neither is given as a value.", "The remaining notes are on the crystal's structure and ground state.", "The crystal lies 120 meV per atom above another structure of this formula, one built by analogy with a form of AgAsS₂, in space group R-3.", "Another structure of this formula, a measured one (COD 1509200) in space group R-3m, lies 77 meV per atom below the crystal."]}, "run_times": {"this_property": ["Our DFT code, r²SCAN+rVV10 single point with density of states (4 atoms, 320 k-points, 1,764-point k-mesh for the density of states): 41 s on 4 vCPUs (Intel Xeon)."]}}